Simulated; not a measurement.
{"formula": "CaSiO3", "space_group": "P-1", "property": "point defect", "of": {"defect": "Fe on Ca's site", "site": ["Ca", "2i", 0.074, 0.4217, 0.3353]}, "method": {"name": "r²SCAN supercell at one k-point, searched from several starting structures in PBEsol, corrected for its size, and set against HSE06's band edges", "program": "VASP 6.6.1, with our DFT code for the band edges and the permittivity, and pydefect 0.10.1 for the correction", "known_error": "Twenty-nine levels of Ti to Cu, nearly all in tetrahedral semiconductors, were 0.2 eV from measured ones on average, but both in gaps of over 3.5 eV were 0.8 too high; formation energies were 0.5 eV off for Schottky and Frenkel pairs, nearly all in halides, and a like calculation of neutral oxygen vacancies was 0.8 eV off."}, "notes": ["The remaining notes are on the crystal's structure and ground state.", "A real form can lie above another if it is made at high pressure or temperature. DFT can also misrank two forms, as r²SCAN puts rutile above anatase, and hcp Co above bcc.", "The gap in r²SCAN is typically 20 to 30% too narrow, by our tests."], "caution": "Some of these results are doubtful; see the notes after them.", "structure": {"cell": {"a": 6.654, "b": 6.696, "c": 9.274, "alpha": 69.76, "beta": 83.46, "gamma": 75.98}, "sites": [["Ca", "2i", 0.074, 0.4217, 0.3353], ["Ca", "2i", 0.2378, 0.2553, 0.0006], ["Ca", "2i", 0.4098, 0.768, 0.3525], ["Si", "2i", 0.0432, 0.0218, 0.6986], ["Si", "2i", 0.2704, 0.7737, 0.9844], ["Si", "2i", 0.3929, 0.6609, 0.7063], ["O", "2i", 0.0428, 0.7306, 0.4037], ["O", "2i", 0.1282, 0.6002, 0.0602], ["O", "2i", 0.1367, 0.0044, 0.8627], ["O", "2i", 0.1394, 0.1107, 0.2641], ["O", "2i", 0.2454, 0.9011, 0.6133], ["O", "2i", 0.2677, 0.471, 0.7432], ["O", "2i", 0.3858, 0.8434, 0.0947], ["O", "2i", 0.4124, 0.3836, 0.4058], ["O", "2i", 0.4537, 0.6899, 0.8648]], "relaxed_in": "r²SCAN", "starting_structure": "a measured one from the Crystallography Open Database"}, "values": {"stable_charges": null, "transition_levels": null, "formation_energy_with_fermi_level_at_valence_band_top_eV": null, "formation_energy_with_fermi_level_in_mid_gap_eV": null}, "ground_state": {"method": "r²SCAN", "program": "our DFT code", "energy_above_hull_meV_per_atom": 14, "magnetic_order": "none"}, "notes_on_the_results": {"notes": ["Charges from +4 to −4 were calculated, in a supercell of 90 atoms whose images lie 10.5 Å apart. There, at one mean-value k-point, away from Γ, VASP relaxed 298 defect structures with PBEsol, and then, with r²SCAN, the best at each charge that the defect held. A relaxation stops, often at its first step in the second functional, once it is predicted to gain under 4 meV more in the first or 8 meV in the second, and that gain is counted. One that runs out of steps may have up to 50 meV left. The size correction (after Kumagai and Oba) uses a static permittivity of 7.9 to 9.8 by axis. Each of three sites of Ca had its own search through the charges. The numbers here are for the site Ca1, on which the defect costs least in PBEsol at a charge of 0.", "The band edges are HSE06's, by our DFT code, 6.6 eV apart. Aligned by the mean electrostatic potential, HSE06's valence-band top lies 0.81 eV below r²SCAN's, and its conduction-band bottom 0.24 eV above r²SCAN's, whose gap is 5.55 eV with the supercell's settings. Unless it is said below, a deep level stays put while those edges move, so its depth changes by that edge's shift.", "The defect's levels aren't settled, since at a charge of −1 a run didn't finish or didn't settle.", "The study goes on without counting those runs of the defect, so none of the numbers below is settled. As the Fermi level rises through the gap, the defect's charge goes from +2 to +1, then 0, then −1, then −3. (+2/+1) lies 0.35 eV above the valence-band top and 6.25 eV below the conduction-band bottom. (+1/0) lies 3.14 eV above the valence-band top and 3.46 eV below the conduction-band bottom. (0/−1) lies 6.32 eV above the valence-band top and 0.28 eV below the conduction-band bottom. (−1/−3) lies 6.48 eV above the valence-band top and 0.11 eV below the conduction-band bottom. It takes more than one electron at once (negative U), and there the charge −2 lies 1.05 eV higher.", "At a charge of 0, with four unpaired electrons and 95% of the atoms' spin on one Fe, it has 6 O at 2.08 to 2.40 Å, where Ca had 6 O at 2.32 to 2.44 Å. At a charge of −1, with three unpaired electrons and 97% of the atoms' spin on one Fe, it has 6 O at 2.23 to 2.52 Å, where Ca had 6 O at 2.32 to 2.44 Å. At a charge of +1, with five unpaired electrons and 87% of the atoms' spin on one Fe, it has 6 O at 2.01 to 2.25 Å, where Ca had 6 O at 2.32 to 2.44 Å. At a charge of +2, with four unpaired electrons and 89% of the atoms' spin on one Fe, it has 6 O at 1.87 to 2.30 Å, where Ca had 6 O at 2.32 to 2.44 Å. At a charge of −3, with three unpaired electrons and 93% of the atoms' spin on one Fe, it has 3 O at 2.04 to 2.07 Å and 2 Si at 2.26 to 2.29 Å, where Ca had 6 O at 2.32 to 2.44 Å (of which 3 O are now 3.42 to 3.56 Å away), and lies 1.4 Å off the site, and one O atom has moved 1.3 Å away from the defect's site.", "Formation energy, not settled: 0.81 eV with the Fermi level in mid-gap (−2.68 eV at the valence-band top and 0.31 eV at the conduction-band bottom), under the conditions of growth that favour the defect most, with chemical potentials, counted from the elements at 0 K, of 0.00 eV for Fe and −4.33 eV for Ca, in equilibrium with elemental Fe, solid SiO₂ from the Materials Project and solid Ca₃Fe₂Si₃O₁₂ from the Materials Project. Where the energy is below zero, the defect would form until it had moved the Fermi level.", "At a charge of +1 the defect can capture an electron from the conduction-band bottom, which frees 3.46 eV. Its luminescence isn't settled, since its levels aren't, so these numbers are only for information. The atoms then move, by 2.4 amu^½ Å in mass-weighted distance, and give 1.21 eV to phonons, so the emission peaks at 2.25 eV. Of that relaxation, 0.45 eV is the correction for the cell's size, mostly for the ions' polarisation beyond it. The motion and its forces are only those within the cell. By the forces that set off that motion, the phonons' mean energy is 75 meV, and so the Huang–Rhys factor is 16. That makes the band 0.71 eV wide at half its height in the cold, and 0.75 eV at 300 K. The two states' parabolas cross 1.0 eV up, which is the classical barrier to capture without light. Any error in HSE06's gap passes into these energies.", "At a charge of +4, +2, −1, −2 and −4 at least one starting structure didn't settle, or rearranged the whole cell, and is left out. Where Fe has a partly filled d or f shell, its levels are less sure, since r²SCAN misplaces such a shell. That near the conduction-band bottom, and at so high a charge, (−1/−3) may not lie in the gap at all, given the error of the correction for the cell's size.", "The levels on the other sites are only for information, and are from r²SCAN's energies, counted from HSE06's valence-band top. On Ca3 it costs 0.44 eV more in mid-gap, and has (+2/+1) at 0.07 eV; (+1/0) at 2.60 eV; (0/−1) at 5.34 eV, though that isn't settled. On Ca2 it costs 0.41 eV more in mid-gap, and has (+2/+1) at 0.46 eV; (+1/0) at 2.74 eV; (0/−1) at 6.01 eV; (−1/−3) at 6.59 eV, though that isn't settled. On Ca3 and Ca2 the levels aren't settled, since at a charge of −4 a run didn't finish or didn't settle. So a lower state on another site may have been missed.", "An electron that might trap itself beside it wasn't sought. Places off the site weren't searched at a charge of 0, and so small an ion may lie lower at one. Only the nearest neighbours are listed, so longer bonds may be left out. An element's sites are numbered in the order in which the structure lists them.", "The remaining notes are on the crystal's structure and ground state.", "The crystal lies 14 meV per atom above another structure of this formula, a measured one (COD 9005777) in space group P-1 too but with its atoms arranged differently."]}, "run_times": {"this_property": ["Our DFT code, r²SCAN single point (30 atoms, 32 k-points): 10 s on 16 vCPUs (AMD EPYC).", "Our DFT code, HSE06 single point with band energies (30 atoms, 18 k-points, bands at 6 k-points): 2.8 min on 16 vCPUs (AMD EPYC).", "Our DFT code, r²SCAN single point with band energies (30 atoms, 60 k-points, bands at 4 k-points): 13 s on 16 vCPUs (AMD EPYC).", "Our DFT code, r²SCAN DFPT Γ-point phonons, permittivity and Born charges with their ground state (30 atoms, 32 k-points, further k-points of its own for the field's response): 1.9 min on 16 vCPUs (AMD EPYC).", "pydefect, finite-size charge corrections, 294 runs: 2 to 5 s each on 4 vCPUs, summing to 12 min.", "Its runs, timed or not, include those on the perfect crystal, and any on an element, but not those behind its hull of competing phases."]}}